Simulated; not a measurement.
{"formula": "Y5Si4", "space_group": "Pnma", "property": "orbital make-up of the electronic states", "method": {"name": "r²SCAN, with Löwdin's projections of the states", "program": "our DFT code", "known_error": "In our tests on 61 crystals, our DFT code and VASP agreed within 0.05 eV on a centre and 1 point on a share nine times in ten, but another choice of orbitals often changes a share by 10 to 60% of itself, and typically moves a centre by 0.1 eV, or by 0.3 for an early metal's d and 0.7 for a metal's p."}, "notes": ["Our DFT code projects the states on free atoms' orbitals, made orthogonal by Löwdin's method, and our own script averages over energy, so counts and shares are approximate.", "A shell's centre is the mean energy of the middle 80% of its filled states, over all its element's atoms, and its marks are the means around their 10% and 90% points. Its count includes its share of the bonds, so a formally empty shell has one too.", "Energies are from the Fermi level, and states are counted down to −17 eV. A shell may have gaps between its marks, so its centre is a mean and needn't be a level. Weight in a distant band can pull a mark far out, and the centre too.", "Densities of states are of both spins, and are converged to about 5%, except beside narrow peaks and in dips. Those at the Fermi level are averaged over about 0.1 eV, so beside a steep edge they take in its tail.", "The rest of the states lies in shells that aren't named, such as most elements' outer s, or in no orbital, as between the atoms. Most metals' empty p shells aren't projected on, so their neighbours' counts and shares take in part of that weight.", "The d shell of Y is wide enough to take in part of the neighbours' states, so its weight in the filled states and at the Fermi level can be too high."], "caution": "The crystal's structure or ground state is in some doubt; see the notes after the results.", "values": {"filled_shells": {"Y 4d": {"electrons_per_atom": 2.1, "centre_eV": -2.15, "lower_mark_eV": -6.4, "upper_mark_eV": -0.3}, "Si 3p": {"electrons_per_atom": 3.1, "centre_eV": -2.54, "lower_mark_eV": -4.9, "upper_mark_eV": -1.3}}, "states_at_the_fermi_level_per_eV_per_atom": 0.7, "mean_states_per_eV_per_atom_in_ranges_from_the_fermi_level": {"−1.5 to 0 eV": 0.49, "−0.3 to 0 eV": 0.56, "0 to 0.3 eV": 0.71, "0 to 1.5 eV": 0.58}, "shares_at_the_fermi_level_percent": {"Y 4d": 79, "Si 3p": 13, "the rest": 8}, "states_at_the_fermi_level_per_eV_per_atom_of_its_element": {"Y 4d": 0.99, "Si 3p": 0.2}}, "structure": {"cell": {"a": 7.469, "b": 14.658, "c": 7.683}, "sites": [["Y", "4c", 0.1411, 0.25, 0.01], ["Y", "8d", 0.0333, 0.598, 0.6835], ["Y", "8d", 0.1862, 0.622, 0.1788], ["Si", "4c", 0.0173, 0.25, 0.6013], ["Si", "4c", 0.2562, 0.25, 0.375], ["Si", "8d", 0.1406, 0.0416, 0.9743]], "relaxed_in": "r²SCAN", "starting_structure": "a calculated one from the Materials Project"}, "ground_state": {"method": "r²SCAN", "program": "our DFT code", "energy_above_hull_meV_per_atom": 12, "magnetic_order": "ferromagnetic"}, "notes_on_the_results": {"notes": ["Within 1.5 eV of the Fermi level the density of states, per eV and atom and averaged over about 0.1 eV, is highest (1.11) at the lower end of that range. Within 1.5 eV of the Fermi level it is lowest (0.058) at −0.85 eV.", "The remaining notes are on the crystal's structure and ground state.", "DFT often gives a metal weak moments that the real one lacks, so this one's may not be real."]}, "run_times": {"this_property": ["Our DFT code, r²SCAN single point with density of states (36 atoms, 75 k-points, 405-point k-mesh for the density of states, spin-polarised): 5.0 min on 16 vCPUs (AMD EPYC)."]}}